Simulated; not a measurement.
{"material": "amorphous Si₅₆B₄₄ oxide", "nominal_atomic_percent": {"B": 15.83, "O": 64.03, "Si": 20.14}, "how_its_cells_were_made": "The learned potential PET-MAD-S 1.6 cooled 6 melts of about 101 atoms (starting temperature 4300 to 4500 K) at 120 K/ps, with its pressure corrected to DFT's, to 45% of their starting temperature, and then to 300 K in a few ps. VASP, in r²SCAN+rVV10 without spin, then relaxed each glass's atoms and volume at 0 K. Springs kept the hot anions from pairing. So fast a quench leaves more disorder than a real glass has, and the composition may really crystallise or unmix.", "cell": "Number 5 of 6. One cell's values scatter about the glass's.", "atoms_in_the_cell": {"B": 16, "O": 64, "Si": 20}, "structure": {"method": "A learned potential's quench, last relaxed in r²SCAN+rVV10 by our DFT code.", "cubic_cell_side_angstrom": 11.322, "positions_angstrom": {"B": [[9.37, 11.11, 3.51], [4.1, 5.67, 2.66], [4.03, 10.66, 6.41], [4.7, 0.33, 10.69], [9.29, 7.91, 1.7], [9.79, 7.3, 4.16], [4.59, 6.8, 8.2], [4.72, 1.02, 2.74], [6.33, 6.16, 2.95], [2.73, 8.35, 8.25], [7.51, 6.38, 0.84], [10.43, 11.32, 5.83], [10.74, 5.96, 7.27], [7.05, 3.67, 9.96], [4.86, 3.42, 2.58], [2.34, 3.98, 9.73]], "O": [[3.71, 7.63, 8.89], [10.31, 8.85, 9.85], [10.61, 6.36, 10.45], [2.31, 6.42, 5.0], [5.7, 3.72, 9.98], [9.12, 7.64, 3.02], [5.04, 3.55, 1.23], [6.73, 7.8, 6.19], [10.3, 3.79, 10.65], [0.77, 4.91, 3.64], [2.53, 3.15, 8.66], [9.39, 1.62, 9.41], [1.23, 4.78, 9.77], [6.48, 8.67, 10.18], [2.83, 5.83, 2.19], [4.2, 6.26, 6.99], [3.49, 0.89, 2.15], [0.03, 2.49, 7.96], [5.97, 11.22, 10.93], [2.08, 1.76, 6.51], [6.81, 6.16, 11.02], [9.05, 6.93, 5.25], [9.71, 1.75, 0.79], [0.99, 1.26, 1.37], [5.12, 2.24, 3.21], [4.36, 7.95, 5.0], [3.77, 10.95, 7.71], [8.54, 7.28, 0.74], [10.94, 10.92, 0.05], [10.1, 8.88, 1.25], [6.51, 9.13, 3.98], [2.07, 9.35, 8.92], [5.84, 6.59, 8.67], [2.26, 3.28, 2.22], [7.69, 4.27, 8.93], [0.16, 5.56, 6.2], [0.59, 5.02, 1.02], [9.5, 11.01, 4.87], [2.5, 8.21, 6.91], [4.48, 4.49, 3.31], [11.15, 7.26, 4.21], [8.41, 10.27, 11.0], [0.45, 11.15, 5.64], [8.4, 7.18, 9.1], [6.64, 9.41, 1.4], [10.84, 7.17, 7.91], [6.65, 6.09, 4.25], [4.37, 1.64, 10.83], [1.7, 0.67, 8.92], [7.25, 5.77, 2.02], [7.76, 3.01, 10.94], [8.85, 2.82, 7.09], [10.44, 0.14, 2.73], [5.25, 10.07, 6.14], [7.59, 5.19, 6.48], [3.23, 4.02, 10.75], [9.95, 0.45, 7.04], [1.7, 1.37, 3.96], [5.52, 11.26, 2.88], [3.15, 10.97, 5.4], [9.86, 5.08, 7.82], [8.16, 10.9, 2.92], [5.08, 6.6, 2.52], [3.73, 10.79, 10.29]], "Si": [[10.01, 7.36, 9.32], [6.85, 9.88, 11.18], [6.71, 10.21, 2.81], [8.47, 4.34, 7.54], [1.57, 2.02, 8.01], [4.61, 3.21, 11.05], [5.72, 8.76, 5.33], [1.6, 4.76, 2.25], [7.5, 6.5, 5.55], [2.78, 10.79, 8.99], [9.92, 9.7, 11.15], [10.83, 0.67, 1.25], [3.33, 7.18, 5.96], [2.1, 1.69, 2.44], [9.88, 1.82, 7.88], [0.76, 6.05, 4.78], [6.9, 7.18, 9.73], [0.03, 4.99, 10.82], [9.3, 2.53, 10.76], [1.84, 0.63, 5.38]]}}, "density": {"method": "The volume that VASP's r²SCAN+rVV10 gave after the learned potential's quench.", "known_error": "It was 4% from the measured density (root mean square) in 45 oxide glasses and dense films.", "g_per_cm3": 2.01}, "thermal_conductivity": {"method": "Calculated by the harmonic theory of Allen and Feldman, in r²SCAN+rVV10 without spin, by our plane-wave PAW DFT code. That relaxed the cell's atoms again at its volume, to 0.003 eV/Å, and found its force constants by perturbation theory, at 500 eV and Γ. They were interpolated to 4×4×4 wavevectors, with the long-ranged forces of the Born charges. A mode's diffusivity sums its couplings to the others by the heat flux, and we gave that sum's delta function a Gaussian's standard deviation of 1.7 meV, which is four spacings of the lower half of the modes. The modes have Bose–Einstein statistics, and the structure is frozen at every temperature. Anharmonicity, the long free paths of sound waves, any electrons' heat and a film's interfaces are left out.", "known_error": "It usually reads low, and it failed its check on films. For about 55 bulk oxide glasses at room temperature, it gave a median 0.8 of the measured value, and 0.65 to 1.1 for eight in ten. About a quarter of those were measured as diffusivities, which we multiplied by our own heat capacities. For 19 oxide and nitride films the median was 0.8 too, but that range was 0.5 to 1.6, and it predicted the changes between one laboratory's films no better than assuming none. In–Zn and In–Ga–Zn oxides read 0.45 to 0.75, and no oxide of Hf or Zr could be checked. Other temperatures are nearly unchecked, and the cold values can be much lower still, as Si₃N₄'s was at 100 K.", "at_300_k_w_per_m_k": 0.685, "along_x_y_and_z_at_300_k_w_per_m_k": [0.802, 0.561, 0.691], "by_temperature_w_per_m_k": {"100 K": 0.335, "150 K": 0.463, "200 K": 0.558, "250 K": 0.629, "300 K": 0.685, "400 K": 0.765, "500 K": 0.82, "600 K": 0.858}}, "dielectric_response": {"method": "Perturbation theory in r²SCAN+rVV10 by our DFT code, on a shifted 2×2×2 mesh, with the ions' part from the harmonic modes at Γ. One soft mode can dominate that part in a cell.", "known_error": "These weren't themselves checked against measurements. In 356 oxide cells both constants were a median 2% above those of a method in VASP, whose static constant erred by about 25% against measured oxides. That one was 1.6 to 1.8 times too high for five of nine films with much La or Zr, and only 0.4 to 0.6 of the four highest measured constants, those of Nb₂O₅, SrTa₂O₆, LaLuO₃ and a bismuth borate.", "electronic_dielectric_constant": 2.09, "static_dielectric_constant": 3.51, "mean_born_charges_e": {"B": 2.21, "O": -1.57, "Si": 3.25}}, "run_times": ["r²SCAN+rVV10 relaxation, perturbation theory with a field and Allen–Feldman sums in our DFT code (100 atoms): 403 s on 16 vCPUs (AMD EPYC)."]}